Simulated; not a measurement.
{"formula": "Ag2CrO4", "space_group": "Pnma", "property": "relaxed structure and ground state", "method": {"name": "vdW-DF3-opt2", "program": "VASP 6.6.1", "in_general": "The crystal is relaxed with density functional theory in VASP, a plane-wave PAW code, using vdW-DF3-opt2, a nonlocal van der Waals functional, with spin. DFT starts from a learned potential's guess (PET-MAD or PET-OMat) where that lies near the starting structure, and from the starting structure too where the guess goes far. A few collinear magnetic orders are tried wherever a moment survives, and the relaxation keeps the starting symmetry unless such an order lowers it. All this is at 0 K, for perfectly ordered crystals, without zero-point energy, spin–orbit coupling or a Hubbard U. VASP gives the energies, forces and stresses, and our own optimiser moves the atoms and the cell, with the stress corrected for the finite cutoff."}, "structure": {"cell": {"a": 9.972, "b": 6.919, "c": 5.551}, "sites": [["Ag", "4a", 0, 0, 0], ["Ag", "4c", 0.1397, 0.25, 0.5098], ["Cr", "4c", 0.318, 0.25, 0.0273], ["O", "4c", 0.1517, 0.25, 0.0863], ["O", "4c", 0.3491, 0.25, 0.7336], ["O", "8d", 0.1136, 0.5541, 0.6523]], "relaxed_in": "vdW-DF3-opt2", "starting_structure": "a measured one from the Crystallography Open Database", "before_relaxation": {"space_group": "Pnma", "cell": {"a": 10.063, "b": 7.029, "c": 5.54}, "sites": [["Ag", "4a", 0, 0, 0], ["Ag", "4c", 0.134, 0.25, 0.4967], ["Cr", "4c", 0.3161, 0.25, 0.0161], ["O", "4c", 0.1506, 0.25, 0.0677], ["O", "4c", 0.3502, 0.25, 0.7211], ["O", "8d", 0.1155, 0.5647, 0.6417]]}}, "values": {"volume_Å3_per_atom": 13.68, "density_g_per_cm3": 5.75, "formation_energy_eV_per_atom": -1.185, "band_gap_eV": 1.2, "least_direct_gap_eV": 1.28, "magnetic_order": "none"}, "measured": ["Measured at an unlisted temperature: a = 10.063 Å, b = 7.029 Å and c = 5.540 Å (Hackert and Jacobson, Journal of Solid State Chemistry, 1971; COD 1509782). The relaxed volume is 2.3% smaller. In the measured cell, the relaxed fractional coordinates put every atom within 0.11 Å of its measured place."], "notes_on_the_results": {"notes": ["Relaxed Ag₂CrO₄: space group Pnma, 28 atoms in the primitive cell, 13.68 Å³ per atom, 5.75 g/cm³", "Neighbours: Ag1 has 6 O (2 at 2.27, 2 at 2.35 and 2 at 2.63 Å) [AgO₆ octahedron, uneven bonds]. Ag2 has 6 O (4 at 2.26 to 2.43 and 2 at 3.00 Å) [2 more O at 3.20 to 3.23 Å]. Cr has 4 O (1 at 1.66, 2 at 1.67 and 1 at 1.69 Å) [CrO₄ tetrahedron]. O1 has 1 Cr at 1.69 Å and 3 Ag at 2.35 Å. O2 has 1 Cr at 1.66 Å and 3 Ag (1 at 2.43 and 2 at 2.63 Å). O3 has 1 Cr at 1.67 Å and 3 Ag (1 at 2.26, 1 at 2.27 and 1 at 3.00 Å). The shortest Ag–Cr distance is 3.21 Å and Ag–Ag 3.46 Å.", "DFT ends in this structure both from the starting structure and from a learned potential's guess.", "Formation energy: −1.185 eV per atom, from fcc Ag (space group Fm-3m), antiferromagnetic bcc Cr (space group Im-3m) and O₂ molecules.", "Magnetism: no moments. No lower state came from starting with parallel or opposed spins.", "Band gap (vdW-DF3-opt2): 1.20 eV, indirect, from Γ to a point near k = (0, 0, 0.38). The least direct gap is 1.28 eV, at a point near k = (0, 0, 0.28). Here k is in the reciprocal axes of the conventional cell."]}, "run_times": {"this_calculation": ["The learned potential PET-OMat, first guess at the structure, which DFT may not use (28 atoms): 11 s on 4 vCPUs (AMD EPYC).", "VASP, vdW-DF3-opt2 single point, 5 runs (28 atoms): from 2.0 min (18 k-points, light settings) to 4.6 min (72 k-points) on 32 vCPUs (AMD EPYC), summing to 18 min.", "The learned potential PET-OMat, finite-difference Hessian to precondition DFT's relaxation, 2 runs (28 atoms): 9 to 17 s each on 4 vCPUs.", "VASP, vdW-DF3-opt2 relaxation, 2 runs (28 atoms, 5 steps): 7.4 min (12 k-points) and 11 min (18 k-points) on 32 vCPUs (AMD EPYC).", "VASP, vdW-DF3-opt2 single point with band energies (28 atoms, 24 k-points, bands at 71 k-points): 13 min on 32 vCPUs (AMD EPYC).", "Together these used 27 vCPU-hours."]}}